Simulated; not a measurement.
{"formula": "CsP7", "space_group": "Pbcm", "property": "Bader charges", "method": {"name": "r²SCAN+rVV10, with Bader's analysis of the density", "program": "our DFT code", "known_error": "In our tests on over 100 crystals, our DFT code's and VASP's mean charges of an element differed by 0.01 e in the median, and by about 0.3 e at most, in perchlorates, where our DFT code's match a calculation with all the electrons."}, "notes": ["Sites are numbered by element in the order of the structure's list, and are given only where an element's atoms differ by 0.05 e or more.", "A Bader charge is not an oxidation state: in a salt it's usually smaller, and in an alloy it also counts how the atoms share the space.", "Our own script averages the atoms' charges, and gives any maximum of the density on a bond between two like atoms of a non-metal or metalloid to those atoms.", "The remaining notes are on the crystal's structure and ground state.", "The gap in r²SCAN+rVV10 is typically 20 to 30% too narrow, by our tests."], "values": {"mean_charges_e": {"Cs": 0.81, "P": -0.12}, "charges_of_unlike_sites_e": {"P1": -0.14, "P2": -0.26, "P3": -0.07, "P4": -0.1, "P5": -0.07}, "mean_basin_volumes_Å3": {"Cs": 37.7, "P": 24.4}}, "structure": {"cell": {"a": 9.086, "b": 9.469, "c": 9.708}, "sites": [["Cs", "4c", 0.2132, 0.25, 0], ["P", "4d", 0.0836, 0.686, 0.25], ["P", "4d", 0.2516, 0.5283, 0.25], ["P", "4d", 0.4419, 0.6624, 0.25], ["P", "8e", 0.1646, 0.6242, 0.6348], ["P", "8e", 0.3964, 0.6772, 0.5898]], "relaxed_in": "r²SCAN+rVV10", "starting_structure": "a calculated one from the Materials Project"}, "ground_state": {"method": "r²SCAN+rVV10", "program": "our DFT code", "energy_above_hull_meV_per_atom": 0, "magnetic_order": "none"}, "run_times": {"this_property": ["Our DFT code, r²SCAN+rVV10 single point with Bader charges (32 atoms, 54 k-points): 22 s on 16 vCPUs (AMD EPYC)."]}}